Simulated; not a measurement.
{"formula": "La2Ni3ZnAs4", "space_group": "P-4m2", "property": "relaxed structure and formation energy", "method": {"name": "r²SCAN", "program": "dft", "known_error": "On compounds other than oxides and halides in our tests, it missed measured formation enthalpies by 0.06 eV per atom and volumes by 1.6% on average. Its competing phases and elements may have used any of our builds. Put on one zero, their energies agreed within 0.13 meV per atom in nine of ten, but about one magnetic run in fifty ended in another state."}, "notes": ["A learned potential took the relaxation's first steps, and DFT finished it. No distortion of lower symmetry was looked for, except any that an order of spins or orbitals brings, so the crystal may be unstable against one.", "In our tests the cohesive energies of 22 transition metals missed by 0.4 eV per atom on average, and a compound carries its elements' errors in proportion.", "The states at the Fermi level are averaged over about 0.1 eV.", "A label such as Ni1 counts that element's sites, in the structure's order.", "Our list of phases has no other structure of this formula, so none was compared."], "values": {"formation_energy_eV_per_atom": -0.872, "energy_above_hull_meV_per_atom": 53, "cohesive_energy_eV_per_atom": 4.35, "band_gap_eV": 0.0, "states_at_fermi_level_per_eV_per_atom": 0.4, "unenhanced_sommerfeld_coefficient_mJ_per_K2_per_mol_of_atoms": 0.93, "density_g_per_cm3": 7.7, "volume_Å3_per_atom": 17.65, "magnetic_order": "none", "dimensions_of_bonding": 3, "is_polar": false, "nearest_neighbours_Å": {"Ni–As": 2.39, "Zn–As": 2.52, "La–As": 3.18}, "neighbours": {"La": "8 As (4 at 3.18 and 4 at 3.23 Å), 7 Ni (2 at 3.26, 4 at 3.30 and 1 at 3.40 Å) and 2 Zn at 3.26 Å [1 more As at 3.79 Å]", "Ni1": "4 As at 2.52 Å, 4 Zn at 3.03 Å and 4 La at 3.26 Å [NiAs₄ tetrahedron, angles 106 to 116°]", "Ni2": "5 As (4 at 2.39 and 1 at 2.42 Å) and 5 La (4 at 3.30 and 1 at 3.40 Å) [distorted NiAs₅ square pyramid]", "Zn": "4 As at 2.52 Å, 4 Ni at 3.03 Å and 4 La at 3.26 Å [ZnAs₄ tetrahedron, angles 106 to 116°]", "As1 and As2": "4 Ni at 2.39 Å and 4 La at 3.18 Å", "As3": "3 Ni (1 at 2.42 and 2 at 2.52 Å), 2 Zn at 2.52 Å and 4 La at 3.23 Å"}, "shortest_distances_of_other_pairs_Å": {"Ni–Ni": 3.69}, "lowest_mixture_of_other_formulas": [{"formula": "LaNi2As2", "space_group": "Pnma", "share_of_atoms": 0.714, "formation_energy_eV_per_atom": -0.936, "structure_is_from": "our own calculations"}, {"formula": "LaZn3As3", "space_group": "R-3", "share_of_atoms": 0.2, "formation_energy_eV_per_atom": -0.723, "structure_is_by_analogy": true}, {"formula": "LaAs", "space_group": "Fm-3m", "share_of_atoms": 0.057, "formation_energy_eV_per_atom": -1.838, "structure_is_from": "the Materials Project"}, {"formula": "NiZn", "space_group": "P4/mmm", "share_of_atoms": 0.029, "formation_energy_eV_per_atom": -0.254, "structure_is_from": "the Materials Project"}], "energy_above_that_mixture_meV_per_atom": 53}, "structure": {"cell": {"a": 4.286, "c": 9.611}, "sites": [["La", "2g", 0, 0.5, 0.2558], ["Ni", "1a", 0, 0, 0], ["Ni", "2g", 0, 0.5, 0.6096], ["Zn", "1b", 0.5, 0.5, 0], ["As", "1c", 0.5, 0.5, 0.5], ["As", "1d", 0, 0, 0.5], ["As", "2g", 0, 0.5, 0.8614]], "relaxed_in": "r²SCAN", "before_relaxation": {"source": "a calculated one from the Alexandria database", "space_group": "P-4m2", "cell": {"a": 4.297, "c": 9.737}, "sites": [["La", "2g", 0, 0.5, 0.2565], ["Ni", "1a", 0, 0, 0], ["Ni", "2g", 0, 0.5, 0.6119], ["Zn", "1b", 0.5, 0.5, 0], ["As", "1c", 0.5, 0.5, 0.5], ["As", "1d", 0, 0, 0.5], ["As", "2g", 0, 0.5, 0.8599]]}}, "notes_on_the_results": {"notes": ["The hull is built from a list of measured and predicted phases of these elements, in the same method. Most of those were relaxed by a learned potential and then loosely by DFT, which in a few left the potential's cell as it was. Where a further search of such a phase's structure and magnetic order ended lower and lowers the hull, that result counts.", "Through its 8 As, La shares faces with 4 La and 5 Ni, edges with 4 La, 2 Ni and 2 Zn, and corners with 4 La, 8 Ni and 4 Zn. Through its 4 As, Ni1 shares edges with 4 La and 4 Zn, and corners with 8 La and 8 Ni (Ni–As–Ni 116 to 122°). Through its 5 As, Ni2 shares faces with 5 La, edges with 4 Ni, and corners with 4 La, 6 Ni (Ni–As–Ni 122 to 128°) and 2 Zn. Through its 4 As, Zn shares edges with 4 La and 4 Ni, and corners with 8 La, 4 Ni and 4 Zn (Zn–As–Zn 116°).", "The formation energy is relative to double hcp La, ferromagnetic fcc Ni, hcp Zn and black As (not its usual form).", "The LaZn₃As₃ in the mixture lies 3 meV per atom below a measured form, which is in space group Pnma (COD 4326722).", "No lower state came from starting with parallel or opposed spins."]}, "run_times": {"relaxation_and_ground_state": ["The learned potential PET-OMat, first guess at the structure, which DFT may not use (10 atoms): 8 s on 4 vCPUs (AMD EPYC).", "r²SCAN single point, 9 runs (10 atoms): from 16 s (196 k-points, light settings) to 45 s (192 k-points, spin-polarised, light settings) on 4 vCPUs (AMD EPYC), summing to 3.8 min.", "r²SCAN single point, 3 runs (20 atoms, spin-polarised, light settings): from 14 s (98 k-points) to 20 s (96 k-points) on 16 vCPUs (AMD EPYC), summing to 50 s.", "r²SCAN relaxation (10 atoms, 216 k-points, 5 steps): 34 s on 4 vCPUs (AMD EPYC).", "r²SCAN single point with band energies (10 atoms, 256 k-points, bands at 126 k-points): 13 s on 16 vCPUs (AMD EPYC).", "Together these used 35 vCPU-minutes."]}}